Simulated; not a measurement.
{"formula": "Sr2Ag4SbAs3", "space_group": "P-4m2", "property": "relaxed structure and formation energy", "method": {"name": "r²SCAN", "program": "dft", "known_error": "On compounds other than oxides and halides in our tests, it missed measured formation enthalpies by 0.06 eV per atom and volumes by 1.6% on average. Its competing phases and elements may have used any of our builds. Put on one zero, their energies agreed within 0.13 meV per atom in nine of ten, but about one magnetic run in fifty ended in another state."}, "notes": ["A learned potential took the relaxation's first steps, and DFT finished it. No distortion of lower symmetry was looked for, except any that an order of spins or orbitals brings, so the crystal may be unstable against one.", "The values with spin–orbit coupling rest on a further run, with no atom moved. All the others leave it out.", "The hull is built from a list of measured and predicted phases of these elements, in the same method. Most of those were relaxed by a learned potential and then loosely by DFT, which in a few left the potential's cell as it was.", "In our tests the cohesive energies of 22 transition metals missed by 0.4 eV per atom on average, and a compound carries its elements' errors in proportion.", "The states at the Fermi level are averaged over about 0.1 eV.", "A label such as Ag1 counts that element's sites, in the structure's order.", "Our list of phases has no other structure of this formula, so none was compared."], "structure": {"cell": {"a": 4.468, "c": 11.617}, "sites": [["Sr", "2g", 0, 0.5, 0.2305], ["Ag", "1a", 0, 0, 0], ["Ag", "1b", 0.5, 0.5, 0], ["Ag", "2g", 0, 0.5, 0.6453], ["Sb", "1c", 0.5, 0.5, 0.5], ["As", "1d", 0, 0, 0.5], ["As", "2g", 0, 0.5, 0.8641]], "relaxed_in": "r²SCAN", "before_relaxation": {"source": "a calculated one from the Alexandria database", "space_group": "P-4m2", "cell": {"a": 4.502, "c": 11.735}, "sites": [["Sr", "2g", 0, 0.5, 0.2297], ["Ag", "1a", 0, 0, 0], ["Ag", "1b", 0.5, 0.5, 0], ["Ag", "2g", 0, 0.5, 0.6458], ["Sb", "1c", 0.5, 0.5, 0.5], ["As", "1d", 0, 0, 0.5], ["As", "2g", 0, 0.5, 0.8648]]}}, "values": {"formation_energy_eV_per_atom": -0.5, "energy_above_hull_meV_per_atom": 62, "cohesive_energy_eV_per_atom": 3.12, "band_gap_eV": 0.0, "states_at_fermi_level_per_eV_per_atom": 0.25, "unenhanced_sommerfeld_coefficient_mJ_per_K2_per_mol_of_atoms": 0.58, "density_g_per_cm3": 6.82, "volume_Å3_per_atom": 23.2, "magnetic_order": "none", "formation_energy_with_spin_orbit_eV_per_atom": -0.5, "band_gap_with_spin_orbit_eV": 0.0, "states_at_fermi_level_with_spin_orbit_per_eV_per_atom": 0.25, "dimensions_of_bonding": 3, "is_polar": false, "nearest_neighbours_Å": {"Ag–As": 2.54, "Ag–Sb": 2.8, "Sr–As": 3.35}, "neighbours": {"Sr": "6 As (4 at 3.35 and 2 at 3.85 Å), 8 Ag (4 at 3.47 and 4 at 3.49 Å) and 2 Sb at 3.85 Å [1 more As at 4.26 Å]", "Ag1 and Ag2": "4 As at 2.74 Å, 4 Ag at 3.16 Å and 4 Sr at 3.49 Å [AgAs₄ tetrahedron]", "Ag3": "3 As (1 at 2.54 and 2 at 2.80 Å) and 2 Sb at 2.80 Å [AgAs₃, flat, with angles of 106 and 127°]", "Sb": "4 Ag at 2.80 Å, 4 As at 3.16 Å and 4 Sr at 3.85 Å", "As1": "4 Ag at 2.80 Å, 4 Sb at 3.16 Å and 4 Sr at 3.85 Å", "As2": "5 Ag (1 at 2.54 and 4 at 2.74 Å) and 4 Sr at 3.35 Å"}, "lowest_mixture_of_other_formulas": [{"formula": "SrAgAs", "space_group": "P6_3/mmc", "share_of_atoms": 0.45, "formation_energy_eV_per_atom": -0.923, "structure_is_from": "the Materials Project"}, {"formula": "Ag", "share_of_atoms": 0.25}, {"formula": "SrAs3", "space_group": "C2/m", "share_of_atoms": 0.2, "formation_energy_eV_per_atom": -0.731, "structure_is_from": "the Materials Project"}, {"formula": "Sb", "share_of_atoms": 0.1}], "energy_above_that_mixture_meV_per_atom": 62}, "notes_on_the_results": {"notes": ["Through its 6 As, Sr shares faces with 2 Sr, edges with 2 Sr, 9 Ag and 2 Sb, and corners with 8 Sr (Sr–As–Sr 131 to 142°), 10 Ag and 4 Sb. Through their 4 As, Ag1 and Ag2 each share edges with 4 Sr and 4 Ag, and corners with 8 Sr and 8 Ag (Ag–As–Ag 110 to 125°). Through its 3 As, Ag3 shares edges with 5 Sr and 2 Sb, and corners with 2 Sr, 10 Ag (Ag–As–Ag 106 to 125°) and 4 Sb. Through its 4 As, Sb shares edges with 4 Sr, 4 Ag and 4 Sb, and corners with 8 Sr, 8 Ag and 4 Sb (Sb–As–Sb 180°).", "The formation energy is relative to fcc Sr (ferromagnetic in r²SCAN, unlike the real metal; the moments lower that metal by about 8 meV per Sr atom), fcc Ag, rhombohedral Sb and black As (not its usual form).", "No lower state came from starting with parallel or opposed spins.", "Its electrons could fill whole bands, but these overlap the next by at least 1.28 eV."]}, "run_times": {"relaxation_and_ground_state": ["The learned potential PET-MAD, first guess at the structure, which DFT may not use (10 atoms): 11 s on 4 vCPUs (AMD EPYC).", "r²SCAN single point, 8 runs: from 14 s (10 atoms, 128 k-points, light settings) to 56 s (20 atoms, 64 k-points, spin-polarised, light settings) on 4 vCPUs (AMD EPYC), summing to 3.9 min.", "r²SCAN single point (20 atoms, 64 k-points, spin-polarised, light settings): 20 s on 16 vCPUs (AMD EPYC).", "r²SCAN relaxation (10 atoms, 196 k-points, 5 steps): 12 s on 16 vCPUs (AMD EPYC).", "r²SCAN single point with band energies (10 atoms, 196 k-points, bands at 121 k-points): 17 s on 16 vCPUs (AMD EPYC).", "r²SCAN single point with density of states (10 atoms, 147 k-points, 1,176-point k-mesh for the density of states): 15 s on 16 vCPUs (AMD EPYC).", "r²SCAN+SOC single point with density of states (10 atoms, 147 k-points, 1,176-point k-mesh for the density of states): 55 s on 16 vCPUs (AMD EPYC).", "Together these used 48 vCPU-minutes."]}}